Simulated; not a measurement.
{"formula": "Ba4SiI3", "space_group": "P2/c", "property": "electric field gradients and quadrupole couplings", "method": {"name": "r²SCAN+rVV10", "program": "dft", "known_error": "In our tests on 74 crystals, 83 quadrupole couplings of various elements lay typically 10% from the measured ones, and within 25% four times in five, though small ones can be far off."}, "notes": ["The gradients are for atoms at rest. Vzz is the tensor's principal value of largest size. A coupling is the size of eQVzz/h, for the isotope's tabulated quadrupole moment Q (Stone, IAEA, INDC(NDS)-0833, 2021). A site's number counts its element's sites in the structure's order.", "Spin–orbit coupling is left out, which can move the gradients at and beside I. In our tests it moved some heavy elements' by next to nothing, and Bi's in Bi₂Se₃ by over half."], "caution": "Some of these results are doubtful; see the notes after them.", "structure": {"cell": {"a": 8.612, "b": 9.879, "c": 8.495, "beta": 109.34}, "sites": [["Ba", "4g", 0.2191, 0.1066, 0.0024], ["Ba", "4g", 0.2301, 0.3555, 0.4772], ["Si", "2e", 0, 0.1322, 0.25], ["I", "2e", 0, 0.6252, 0.25], ["I", "2f", 0.5, 0.3799, 0.25], ["I", "2f", 0.5, 0.8684, 0.25]], "relaxed_in": "r²SCAN+rVV10", "starting_structure": "a calculated one from the Alexandria database"}, "values": {"sites": {"Ba1": {"Vzz_1e21_V_per_m2": -7.84, "asymmetry": 0.82, "isotope": "137Ba", "quadrupole_coupling_size_MHz": 44.7, "highest_NQR_line_MHz": 24.7}, "Ba2": {"Vzz_1e21_V_per_m2": -7.24, "asymmetry": 0.06, "isotope": "137Ba", "quadrupole_coupling_size_MHz": 41.3, "highest_NQR_line_MHz": 20.7}, "Si": {"Vzz_1e21_V_per_m2": 0.37, "asymmetry": 0.79}, "I1": {"Vzz_1e21_V_per_m2": 2.73, "asymmetry": 0.36, "Vzz_axis": "at 70° to its shortest bond (to Ba)", "isotope": "127I", "quadrupole_coupling_size_MHz": 45.4, "highest_NQR_line_MHz": 13.3}, "I2": {"Vzz_1e21_V_per_m2": -1.59, "asymmetry": 0.28, "Vzz_axis": "at 18° to its shortest bond (to Ba)", "isotope": "127I", "quadrupole_coupling_size_MHz": 26.5, "highest_NQR_line_MHz": 7.84}, "I3": {"Vzz_1e21_V_per_m2": 1.8, "asymmetry": 0.91, "Vzz_axis": "at 82° to its shortest bond (to Ba)", "isotope": "127I", "quadrupole_coupling_size_MHz": 29.9, "highest_NQR_line_MHz": 8.01}}}, "ground_state": {"method": "r²SCAN+rVV10", "program": "dft", "energy_above_hull_meV_per_atom": 0, "magnetic_order": "none"}, "notes_on_the_results": {"notes": ["At I3, a coarser mesh of k-points changes the gradient by 7%.", "By Löwdin's projections, I1's p orbital along the axis of Vzz holds 1.75 electrons, and the two across it 1.74 each on average; I2's p orbital along the axis of Vzz holds 1.75 electrons, and the two across it 1.78 each on average; I3's p orbital along the axis of Vzz holds 1.77 electrons, and the two across it 1.75 each on average. These counts move charge from anions to cations, so they compare only between sites with like neighbours, and to about 0.03 electron. In our tests an imbalance of under 0.2 electron followed the gradient poorly.", "At Ba1, Ba2 and Si, a coarser mesh of k-points may change the gradient by up to a quarter, or by 0.04 × 10²¹ V/m² where it is small.", "Where the asymmetry is near 1, Vzz's sign and axis say little."]}, "run_times": {"this_property": ["r²SCAN+rVV10 single point with electric field gradients, 2 runs (16 atoms): 32 s (300 k-points) and 41 s (128 k-points) on 16 vCPUs.", "r²SCAN+rVV10 single point (16 atoms, 128 k-points): 41 s on 16 vCPUs (Intel Xeon).", "Together these used 30 vCPU-minutes."]}}